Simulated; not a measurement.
{"formula": "Sr2GaSbO6", "space_group": "I4/m", "property": "Seebeck coefficient against doping and temperature", "of": {"carriers": "holes"}, "method": {"name": "Boltzmann equation at a constant relaxation time, on HSE06's bands with spin–orbit coupling, as our own script fitted them to its levels and r²SCAN's", "program": "The DFT code and BoltzTraP2 26.3.1"}, "notes": ["BoltzTraP2 interpolated the bands from 226 k-points that symmetry leaves distinct, and misses further points near the edges by about 1 meV.", "Each mass is that of one parabolic band with as many holes and the same conductivity or Seebeck coefficient.", "The values without an axis are for grains of all orientations side by side.", "While one sign of carrier conducts, the coefficient depends on how the relaxation time changes with energy, and not on its length. The second set of values has scattering in proportion to the density of states, which in doped crystals missed measurements by more, nearly always falling short, and sometimes had the wrong sign.", "Doping only moves the Fermi level in the static crystal's bands, which is crude at 10²¹ per cm³. Phonon drag and polarons are left out, and whether the crystal can be so doped or so heated isn't calculated.", "The remaining notes are on the crystal's structure and ground state.", "The gap in r²SCAN is typically 20 to 30% too narrow, by our tests."], "caution": "Some of these results are doubtful; see the notes after them.", "structure": {"cell": {"a": 5.535, "c": 7.961}, "sites": [["Sr", "4d", 0, 0.5, 0.25], ["Ga", "2a", 0, 0, 0], ["Sb", "2b", 0, 0, 0.5], ["O", "4e", 0, 0, 0.2513], ["O", "8h", 0.2151, 0.2847, 0]], "relaxed_in": "r²SCAN", "starting_structure": "a calculated one from the Materials Project"}, "values": {"net_doping_per_cm3": [1e+18, 1e+19, 1e+20, 1e+21], "seebeck_coefficient_microvolt_per_K": {"300 K": [723, 524, 327, 136], "600 K": [789, 590, 392, 196], "900 K": [823, 625, 426, 229]}, "seebeck_coefficient_with_scattering_by_density_of_states_microvolt_per_K": {"300 K": [685, 487, 294, 118], "600 K": [762, 563, 365, 171], "900 K": [796, 597, 399, 201]}, "seebeck_coefficient_by_axis_microvolt_per_K": {"a": {"300 K": [728, 529, 332, 140], "600 K": [794, 595, 397, 201], "900 K": [828, 630, 431, 234]}, "c": {"300 K": [719, 520, 323, 134], "600 K": [784, 586, 388, 192], "900 K": [818, 620, 422, 224]}}, "conductivity_over_relaxation_time_1e18_per_ohm_m_s": {"300 K": [0.017, 0.17, 1.7, 16], "600 K": [0.015, 0.15, 1.5, 14], "900 K": [0.013, 0.13, 1.3, 13]}, "conductivity_over_relaxation_time_by_axis_1e18_per_ohm_m_s": {"a": {"300 K": [0.011, 0.11, 1.1, 11], "600 K": [0.011, 0.11, 1.1, 10], "900 K": [0.0096, 0.096, 0.96, 9.3]}, "c": {"300 K": [0.027, 0.27, 2.7, 25], "600 K": [0.024, 0.24, 2.4, 23], "900 K": [0.02, 0.2, 2.0, 19]}}, "fermi_level_below_the_valence_band_top_eV": {"300 K": [-0.15, -0.09, -0.03, 0.05], "600 K": [-0.36, -0.24, -0.12, 0.02], "900 K": [-0.58, -0.4, -0.22, -0.03]}, "conductivity_mass_in_electron_masses": {"300 K": [1.7, 1.7, 1.7, 1.8], "600 K": [1.9, 1.9, 1.9, 1.9], "900 K": [2.1, 2.1, 2.1, 2.2]}, "seebeck_mass_in_electron_masses": {"300 K": [5.9, 5.9, 5.9, 5.3], "600 K": [4.9, 4.9, 4.9, 4.6], "900 K": [4.3, 4.3, 4.3, 4.1]}, "highest_power_factor_over_relaxation_time_1e10_W_per_m_K2_s": {"300 K": 31, "600 K": 56, "900 K": 66}, "doping_at_that_power_factor_per_cm3": {"300 K": 7e+20, "600 K": 1e+21, "900 K": 1e+21}, "seebeck_coefficient_at_that_power_factor_microvolt_per_K": {"300 K": 164, "600 K": 196, "900 K": 229}, "gap_of_these_bands_eV": 3.23}, "ground_state": {"method": "r²SCAN", "program": "dft", "energy_above_hull_meV_per_atom": 0, "magnetic_order": "none"}, "notes_on_the_results": {"notes": ["The bands are r²SCAN's, corrected by a fit to HSE06's own levels at 54 k-points. Near the edges the fit misses a point that is left out of it by about 4 meV, on average.", "The bands have a gap of 3.23 eV, against a gap of 2.25 eV in r²SCAN with spin–orbit coupling.", "Within 0.3 eV of their top, the valence bands have maxima at Γ (one valley, shared by 2 bands) and at the zone-boundary point k = (0, 0, 1) (one valley, 0.01 eV lower). Here k is in the reciprocal axes of the conventional cell. Valleys with a barrier of under 15 meV between them count as one.", "The highest power factor is sought among the dopings of 10¹⁷ to 10²¹ per cm³ that give the coefficient the carriers' own sign, and leave the Fermi level within 0.5 eV of the gap. At 600 and 900 K it is still rising at one of those limits."], "on_the_method": {"known_error": "In our only tests with gaps over 1 eV in r²SCAN, on three oxides and TiCoSb, whose gaps reach 2.2 eV, it fell short of all 14 measured coefficients, typically by a third."}}, "run_times": {"this_property": ["r²SCAN+SOC single point with band energies, 4 runs (10 atoms, 4×4×4 k-mesh): from 9 s (bands at 21 k-points) to 21 s (bands at 91 k-points) on 16 vCPUs (AMD EPYC), summing to 56 s.", "r²SCAN+SOC single point with band energies, 2 runs (10 atoms, 4×4×4 k-mesh): 17 s (bands at 3 k-points) and 19 s (bands at 6 k-points) on 4 vCPUs (AMD EPYC).", "Gaussian-process model of a hybrid's correction to the bands, 3 runs: 1 to 2 s each on 4 vCPUs (Intel Xeon), summing to 4 s.", "HSE06+SOC single point with band energies, 2 runs (10 atoms, 3×3×3 k-mesh, light settings): 48 s (bands at 20 k-points) and 57 s (bands at 28 k-points) on 16 vCPUs (AMD EPYC).", "BoltzTraP2, band interpolation and Boltzmann transport (10 atoms, 11 bands, 226 irreducible k-points): 12 s on 4 vCPUs (Intel Xeon).", "BoltzTraP2, band interpolation and search for valleys (10 atoms, 11 bands, 226 irreducible k-points): 4 s on 4 vCPUs (Intel Xeon).", "Together these used 47 vCPU-minutes."]}}